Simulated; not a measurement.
{"formula": "Na2YGaCl6", "space_group": "R3", "property": "relaxed structure and formation energy", "method": {"name": "r²SCAN+rVV10", "program": "dft"}, "notes": ["A learned potential took the relaxation's first steps, and DFT finished it. No distortion of lower symmetry was looked for, except any that an order of spins or orbitals brings, so the crystal may be unstable against one.", "The hull is built from a list of measured and predicted phases of these elements, in the same method. Most of those were relaxed by a learned potential and then loosely by DFT, which in a few left the potential's cell as it was.", "In our tests the cohesive energies of 22 transition metals missed by 0.4 eV per atom on average, and a compound carries its elements' errors in proportion.", "A label such as Na1 counts that element's sites, in the structure's order.", "Our list of phases has no other structure of this formula, so none was compared.", "The gap of a halide in r²SCAN+rVV10 is typically 25 to 35% too narrow, by our tests."], "values": {"formation_energy_eV_per_atom": -2.076, "energy_above_hull_meV_per_atom": 65, "cohesive_energy_eV_per_atom": 3.83, "band_gap_eV": 4.16, "gap_is_direct": false, "least_direct_gap_eV": 4.28, "density_g_per_cm3": 2.6, "volume_Å3_per_atom": 26.7, "magnetic_order": "none", "dimensions_of_bonding": 3, "is_polar": true, "nearest_neighbours_Å": {"Y–Cl": 2.63, "Na–Cl": 2.73, "Ga–Cl": 2.87}, "neighbours": {"Na1": "6 Cl (3 at 2.73 and 3 at 2.82 Å) [NaCl₆ octahedron, angles 81 to 96°]", "Na2": "6 Cl (3 at 2.75 and 3 at 2.87 Å) [NaCl₆ octahedron, angles 76 to 100°]", "Y": "6 Cl (3 at 2.63 and 3 at 2.66 Å) [YCl₆ octahedron, angles 83 to 96°]", "Ga": "6 Cl (3 at 2.87 and 3 at 3.13 Å) [GaCl₆ octahedron, angles 79 to 105°]", "Cl1": "1 Y at 2.63 Å, 2 Na at 2.75 and 2.82 Å and 1 Ga at 3.13 Å", "Cl2": "1 Y at 2.66 Å, 2 Na at 2.73 and 2.87 Å and 1 Ga at 2.87 Å"}, "shortest_distances_of_other_pairs_Å": {"Na–Y": 3.72, "Na–Ga": 3.77}, "lowest_mixture_of_other_formulas": [{"formula": "NaYCl4", "space_group": "P-1", "share_of_atoms": 0.6, "formation_energy_eV_per_atom": -2.521, "structure_is_from": "the Materials Project"}, {"formula": "NaGaCl3", "space_group": "P2_1/m", "share_of_atoms": 0.25, "formation_energy_eV_per_atom": -1.655, "structure_is_by_analogy": true}, {"formula": "NaCl", "space_group": "Fm-3m", "share_of_atoms": 0.1, "formation_energy_eV_per_atom": -2.147, "structure_is_from": "the Materials Project"}, {"formula": "Ga", "share_of_atoms": 0.05}], "energy_above_that_mixture_meV_per_atom": 65}, "structure": {"cell": {"a": 6.984, "c": 18.96}, "sites": [["Na", "3a", 0, 0, 0], ["Na", "3a", 0, 0, 0.4865], ["Y", "3a", 0, 0, 0.6825], ["Ga", "3a", 0, 0, 0.1988], ["Cl", "9b", 0.0026, 0.3503, 0.4198], ["Cl", "9b", 0.0299, 0.7231, 0.5926]], "relaxed_in": "r²SCAN+rVV10", "before_relaxation": {"source": "a calculated one from the Alexandria database", "space_group": "R3", "cell": {"a": 7.13, "c": 19.463}, "sites": [["Na", "3a", 0, 0, 0], ["Na", "3a", 0, 0, 0.4879], ["Y", "3a", 0, 0, 0.6851], ["Ga", "3a", 0, 0, 0.1994], ["Cl", "9b", 0.0061, 0.3574, 0.4217], ["Cl", "9b", 0.0181, 0.7194, 0.5972]]}}, "notes_on_the_results": {"notes": ["Through its 6 Cl, Na1 shares a face with 1 Ga, edges with 3 Y, and corners with 6 Na (Na–Cl–Na 127 to 141°) and 3 Ga. Through its 6 Cl, Na2 shares a face with 1 Y, edges with 3 Ga, and corners with 6 Na (Na–Cl–Na 127 to 141°) and 3 Y. Through its 6 Cl, Y shares a face with 1 Na, edges with 3 Na, and corners with 3 Na and 6 Ga. Through its 6 Cl, Ga shares a face with 1 Na, edges with 3 Na, and corners with 3 Na and 6 Y.", "The formation energy is relative to bcc Na, hcp Y (ferromagnetic in r²SCAN+rVV10, unlike the real metal; the moments lower that metal by about 40 meV per Y atom), α-Ga and Cl₂ molecules.", "No moments survive from a start with parallel spins.", "The band gap is indirect, from the zone-boundary point k = (0, 0, 1.5) to a point near k = (0.57, −0.17, 0.21). The least direct gap lies at a point near k = (0.5, −0.06, 0.4). Here k is in the reciprocal axes of the conventional cell."], "on_the_method": {"known_error": "On compounds with a large volume per atom in our tests, it missed measured formation enthalpies by 0.06 eV per atom and volumes by 1.7% on average. Its competing phases and elements may have used any of our builds. Put on one zero, their energies agreed within 0.13 meV per atom in nine of ten, but about one magnetic run in fifty ended in another state."}}, "run_times": {"relaxation_and_ground_state": ["The learned potential PET-MAD, first guess at the structure, which DFT may not use (10 atoms): 16 s on 4 vCPUs (AMD EPYC).", "r²SCAN+rVV10 single point (10 atoms, 50 k-points, spin-polarised): 24 s on 4 vCPUs (Intel Xeon).", "r²SCAN+rVV10 relaxation, 2 runs (10 atoms): 12 s (50 k-points, 8 steps) and 13 s (162 k-points, 2 steps) on 16 vCPUs (Intel Xeon).", "r²SCAN+rVV10 single point with band energies, 3 runs (10 atoms, 50 k-points): from 18 s (bands at 25 k-points) to 25 s (bands at 41 k-points) on 4 vCPUs (Intel Xeon), summing to 65 s.", "Together these used 14 vCPU-minutes."]}}